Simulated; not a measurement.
{"material": "amorphous Si₆₂Li₂₀P₁₃Mg₅ oxide", "family": "silicate glasses and oxynitrides", "design": {"base": "Si", "second": "Li", "second_percent": 20, "third": "P", "third_percent": 13, "fourth": "Mg", "fourth_percent": 5, "nitrogen": 0}, "nominal_atomic_percent": {"Li": 7.37, "Mg": 1.84, "O": 63.17, "P": 4.79, "Si": 22.84}, "method": "One cell of this glass, which learned potentials quenched from the melt and DFT then relaxed. One cell's values scatter about the glass's. Springs kept the hot anions from pairing. So fast a quench leaves more disorder than a real glass has, and the composition may really crystallise or unmix. VASP then calculated the cells in r²SCAN+rVV10 at one k-point, without spin. A cell counts as relaxed if no force is over 0.15 eV/Å. A learned potential proposes how the ions follow a strain or a field, and directions in which it slides are pinned. That can leave one cell's modulus a fifth too high. The moduli are Voigt's averages, an upper bound. Neighbours are counted within 1.32 times the cation's usual distance to its three nearest anions, and their means are over the cations. The mean bond length averages each kind of bond's median. The formation energy is from the elements' crystals and molecules, whose runs had their own cutoff and k-meshes, with no correction. The electrons' responses are plain r²SCAN's. The spectrum is of independent electrons on a finer mesh, with the empty bands raised by HSE06's shift. Tauc's line is fitted where α is 30,000 to 200,000 per cm, and no gap is given where it ends well below the cells' lowest transitions. The index is at 633 nm, from ε∞ in a finite field, with that spectrum's dispersion.", "check_against_measurements": {"summary": "Against measurements on dense films and bulk glasses of oxides and oxynitrides, this method's mean error, and its root-mean-square error in a change, were: density 1% low and 5% (45 cases); Young's modulus 18% low and 21% (29 cases); index 1% high and 3% (34 cases); dielectric constant κ 3% low and 37% (76 cases); Tauc gap 13% low and 23% (31 cases, and 1 with no value). Over amorphous materials of all sorts, they were 1% high and 2% for 50 bond lengths, and 1% high and 13% for 53 coordination numbers. No formation energy or thermal conductivity was compared.", "properties": {"density": {"bar": "met", "least_change_taken_as_resolved": "12%"}, "Young's modulus": {"bar": "missed, with an error in a change of 21% (23% among films), against a bar of 11% and 64% for predicting no change", "least_change_taken_as_resolved": "26%"}, "refractive index": {"bar": "missed, with an error in a change of 4.1% among films, against a bar of 3.5% and 19% for predicting no change", "least_change_taken_as_resolved": "7%"}, "dielectric constant κ": {"bar": "missed, with an error in a change of 37% (45% among films), against a bar of 15% and 90% for predicting no change", "least_change_taken_as_resolved": "45%"}, "Tauc gap": {"bar": "missed, with an error in a change of 23%, against a bar of 9% and 39% for predicting no change", "least_change_taken_as_resolved": "26%"}, "mean bond length": {"bar": "missed, with an error in a change of 2.7% among films, against a bar of 2% and 22% for predicting no change", "least_change_taken_as_resolved": "4%"}, "mean coordination number": {"bar": "missed, with an error in a change of 13% (15% among films), against a bar of 10% and 69% for predicting no change", "least_change_taken_as_resolved": "17%"}}}, "atoms_in_the_cell": {"Li": 7, "Mg": 2, "O": 62, "P": 5, "Si": 22}, "density_g_per_cm3": 2.329, "youngs_modulus_gpa": 53.115, "mean_coordination": 3.806, "mean_bond_length_angstrom": 1.672, "formation_energy_ev_per_atom": -2.813, "static_dielectric_constant": 4.939, "refractive_index": 1.497, "tauc_gap_ev": 7.212, "bulk_modulus_gpa": 30.047, "shear_modulus_gpa": 22.032, "electronic_dielectric_constant": 2.215, "hse06_gap_between_levels_at_gamma_ev": 6.082, "failures": [], "structure_from_the_learned_potential": {"cubic_cell_side_angstrom": 10.968, "positions_angstrom": {"Li": [[4.819, 1.837, 10.531], [10.379, 2.77, 10.298], [1.078, 4.357, 8.453], [10.515, 5.432, 4.86], [5.211, 7.644, 5.731], [7.316, 3.339, 0.348], [7.445, 5.068, 2.753]], "Mg": [[1.15, 3.301, 5.23], [4.381, 2.258, 4.461]], "O": [[3.063, 7.334, 5.126], [7.575, 0.898, 1.547], [0.949, 2.921, 7.197], [8.929, 4.12, 10.459], [3.245, 10.84, 3.198], [3.172, 5.605, 7.048], [7.855, 8.456, 4.278], [10.313, 5.175, 8.567], [10.946, 8.391, 0.413], [2.382, 1.978, 4.546], [10.017, 7.189, 4.648], [1.286, 9.308, 7.788], [6.034, 9.475, 5.726], [6.45, 4.708, 1.304], [6.231, 2.795, 9.919], [4.816, 3.815, 7.907], [5.769, 7.233, 0.756], [2.02, 0.751, 7.649], [5.868, 5.437, 9.749], [2.047, 3.988, 1.602], [8.447, 6.618, 2.713], [6.368, 9.583, 1.87], [9.782, 8.784, 2.746], [1.839, 10.564, 1.02], [3.96, 5.396, 0.458], [4.244, 3.972, 5.238], [0.713, 0.544, 3.194], [8.583, 10.279, 6.065], [6.632, 10.728, 10.345], [0.699, 2.067, 0.944], [4.779, 7.907, 3.206], [1.753, 10.421, 5.368], [7.471, 8.837, 8.637], [4.011, 9.2, 1.075], [8.449, 9.363, 0.48], [7.322, 0.117, 3.986], [1.248, 3.811, 10.239], [10.238, 3.504, 4.797], [8.448, 6.526, 9.587], [3.739, 9.74, 6.97], [5.857, 10.838, 7.946], [10.617, 0.772, 6.879], [8.427, 1.993, 6.151], [9.941, 8.174, 8.168], [0.99, 6.93, 6.86], [4.787, 0.897, 5.726], [8.051, 2.617, 3.579], [3.022, 5.999, 2.882], [3.102, 2.203, 0.113], [0.149, 1.528, 9.192], [7.925, 4.547, 5.386], [7.342, 4.341, 7.933], [5.741, 5.803, 6.379], [8.025, 6.759, 6.996], [10.4, 6.006, 10.963], [1.082, 7.29, 9.47], [10.281, 10.851, 1.133], [5.558, 1.93, 2.976], [8.389, 0.399, 8.376], [1.659, 6.582, 0.803], [2.223, 8.516, 2.82], [1.403, 5.187, 5.037]], "P": [[0.674, 1.558, 7.81], [1.88, 2.994, 0.359], [9.051, 7.638, 3.618], [9.456, 5.332, 9.771], [0.539, 7.06, 10.878]], "Si": [[6.065, 4.013, 8.943], [7.261, 10.441, 0.833], [5.083, 10.595, 6.547], [2.044, 0.485, 4.149], [3.227, 7.454, 3.522], [2.135, 6.216, 5.96], [9.848, 9.312, 1.234], [8.978, 0.661, 6.878], [2.719, 5.447, 1.426], [7.454, 9.859, 4.982], [4.47, 4.696, 6.594], [2.853, 9.804, 2.012], [7.031, 1.424, 3.051], [7.126, 10.43, 8.821], [2.22, 10.276, 6.906], [5.597, 5.637, 0.369], [7.298, 5.334, 6.664], [0.54, 7.922, 8.001], [5.29, 8.409, 1.712], [0.678, 0.572, 1.588], [8.721, 3.126, 4.991], [8.439, 7.595, 8.313]]}}, "structure_relaxed_by_dft": {"cubic_cell_side_angstrom": 10.99, "positions_angstrom": {"Li": [[4.832, 1.844, 10.558], [10.394, 2.778, 10.319], [1.068, 4.371, 8.462], [10.536, 5.435, 4.83], [5.234, 7.651, 5.698], [7.349, 3.35, 0.349], [7.451, 5.069, 2.783]], "Mg": [[1.14, 3.3, 5.259], [4.382, 2.253, 4.463]], "O": [[3.072, 7.336, 5.136], [7.594, 0.886, 1.559], [0.935, 2.923, 7.218], [8.952, 4.147, 10.472], [3.244, 10.863, 3.216], [3.189, 5.593, 7.05], [7.885, 8.474, 4.307], [10.331, 5.205, 8.584], [10.979, 8.404, 0.438], [2.382, 1.978, 4.578], [10.05, 7.208, 4.647], [1.286, 9.335, 7.803], [6.043, 9.492, 5.735], [6.47, 4.716, 1.307], [6.262, 2.794, 9.928], [4.847, 3.822, 7.912], [5.773, 7.242, 0.759], [2.012, 0.761, 7.654], [5.876, 5.438, 9.772], [2.031, 4.005, 1.591], [8.449, 6.634, 2.745], [6.394, 9.587, 1.872], [9.777, 8.798, 2.748], [1.85, 10.591, 1.028], [3.975, 5.397, 0.474], [4.285, 3.975, 5.233], [0.714, 0.555, 3.197], [8.592, 10.312, 6.082], [6.644, 10.743, 10.368], [0.708, 2.069, 0.937], [4.789, 7.915, 3.215], [1.737, 10.442, 5.377], [7.495, 8.861, 8.648], [4.025, 9.221, 1.091], [8.473, 9.381, 0.464], [7.331, 0.107, 3.991], [1.234, 3.819, 10.256], [10.251, 3.493, 4.8], [8.466, 6.548, 9.601], [3.738, 9.777, 6.97], [5.869, 10.848, 7.956], [10.628, 0.782, 6.902], [8.432, 2.004, 6.176], [9.965, 8.186, 8.169], [1.019, 6.943, 6.891], [4.813, 0.906, 5.734], [8.043, 2.613, 3.601], [3.013, 6.013, 2.885], [3.102, 2.233, 0.11], [0.16, 1.522, 9.216], [7.941, 4.551, 5.402], [7.367, 4.365, 7.956], [5.759, 5.812, 6.386], [8.041, 6.776, 7.007], [10.422, 6.038, 10.972], [1.078, 7.326, 9.494], [10.305, 10.868, 1.143], [5.556, 1.912, 2.975], [8.398, 0.406, 8.398], [1.671, 6.593, 0.784], [2.232, 8.535, 2.829], [1.401, 5.187, 5.058]], "P": [[0.669, 1.561, 7.831], [1.872, 3.008, 0.352], [9.068, 7.657, 3.633], [9.477, 5.358, 9.789], [0.545, 7.085, 10.902]], "Si": [[6.089, 4.02, 8.958], [7.281, 10.453, 0.834], [5.093, 10.618, 6.556], [2.038, 0.488, 4.163], [3.232, 7.464, 3.53], [2.144, 6.219, 5.976], [9.865, 9.329, 1.237], [8.989, 0.67, 6.901], [2.722, 5.458, 1.425], [7.466, 9.879, 4.996], [4.494, 4.696, 6.597], [2.862, 9.827, 2.022], [7.035, 1.413, 3.059], [7.135, 10.452, 8.841], [2.214, 10.303, 6.916], [5.61, 5.644, 0.372], [7.318, 5.348, 6.679], [0.547, 7.945, 8.016], [5.306, 8.421, 1.718], [0.68, 0.575, 1.587], [8.728, 3.124, 5.005], [8.459, 7.615, 8.324]]}}, "run_times": ["melt and quench on the learned potential PET-MAD-S 1.6 (with VASP's single points, to correct its pressure), 6 runs (98 to 101 atoms): 7,318 to 8,178 s each on 4 vCPUs (AMD EPYC).", "r²SCAN+rVV10 relaxation in VASP, 6 runs (98 to 101 atoms): 190 to 360 s each on 16 vCPUs (AMD EPYC, Intel Xeon).", "r²SCAN response to a field in VASP, 4 runs (98 to 101 atoms): 604 to 1,355 s each on 16 vCPUs (AMD EPYC, Intel Xeon).", "r²SCAN+rVV10 force constants in VASP, 4 runs (98 to 101 atoms): 477 to 786 s each on 16 vCPUs (AMD EPYC, Intel Xeon).", "r²SCAN+rVV10 elastic constants in VASP, 6 runs (98 to 101 atoms): 766 to 1,385 s each on 16 vCPUs (AMD EPYC, Intel Xeon).", "HSE06 levels in VASP, 4 runs (98 to 101 atoms): 104 to 130 s each on 16 vCPUs (AMD EPYC).", "r²SCAN optical spectrum in VASP, 4 runs (98 to 101 atoms): 330 to 599 s each on 16 vCPUs (AMD EPYC).", "r²SCAN response to a field in VASP (again, by damped steps, as the Born charges had missed their sum rule) (99 atoms): 1,253 s on 16 vCPUs (AMD EPYC)."]}